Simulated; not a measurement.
{"reaction": "[Ga(OtBu)]2 → 2 Ga(OtBu)", "what": "Splitting the dimer of (tert-butoxo)gallium, in the gas", "ligands": {"OtBu": "tert-butoxo"}, "about": "Each species is calculated as one uncharged molecule in vacuum, in its lowest form found, whatever its form in a real solid, liquid or vapour. Molecules are chosen to fill series, and some have never been made.", "series": ["Splitting the dimer of M(OtBu), in the gas", "Splitting the dimer of GaZ, in the gas"], "method": {"program": "The DFT code, in Gaussian basis sets, with all electrons and scalar relativity (X2C).", "structures": "Shapes, conformers and spins were searched with the learned potential OrbMol-v2. The lowest few of each spin were then relaxed in PBE0-D3(BJ), which also gave the harmonic vibrations. That used x2c-TZVPPall on C and H, and the energies' basis on other atoms.", "energies": "Single points on those structures, each with a search for lower electronic states, in x2c-TZVPPall (quadruple zeta from K on) with added diffuse functions, and with no counterpoise correction. Open shells are unrestricted, and so is a singlet where that lowers it. Each species has the spin that is lowest in ωB97M-V, which is the main method. ωB97M(2) is a double hybrid.", "CCSD(T)": "On restricted Hartree–Fock orbitals, in x2c-TZVPPall, plus MP2's change on going to x2c-QZVPPall with added diffuse functions. Hf to Hg instead have cc-pwCVTZ-PP and cc-pwCVQZ-PP, with core potentials. The valence is correlated, with any shells just under it, and the rest is frozen. It isn't extrapolated to a complete basis.", "thermal_terms": "An ideal gas at 1 bar, of rigid rotors with PBE0-D3(BJ)'s unscaled harmonic vibrations. The entropy of modes under about 100 cm⁻¹ is damped by Grimme's formula. Only one conformer counts, so entropies and free energies of floppy molecules are rough. All the methods share these terms, and the spin–orbit shift.", "charges_and_bond_orders": "Intrinsic charges and spin populations come from the DFT code's own form of intrinsic atomic orbitals, and bond orders are Wiberg–Mayer indices in similar orbitals.", "spin_orbit_coupling": "Only degenerate radicals' first-order lowering is counted, from their PBE0 orbitals, or for a free atom from the DFT code's built-in PBE atom."}, "check_against_measurements": "This reaction counts as unchecked, as the check had too few cases like it. On 20 measured enthalpies of splitting dimers (halides of Li, Na, K, Al, Ga, In, Sn and Fe, and Al2Me6), ωB97M-V is off by a mean of 5 kJ/mol (3.1%), and passes the marks that were set beforehand.", "check_of_the_search": "Of 139 random reactions that were searched again, with 2.5 times the effort and other random starts, 0 of 263 species and 2 of 32 saddles came out over 4 kJ/mol lower. The largest fall in a barrier was 41 kJ/mol (13%). The reaction enthalpies moved by a mean of 0.1 kJ/mol (0.04%). That leaves out 1 whose repeat hadn't ended.", "products_less_reactants": {"enthalpy_at_298_K_kJ_per_mol": {"ωB97M-V": 116.3, "PBE0-D3(BJ)": 112.0, "r²SCAN-D4": 117.5, "ωB97M(2)": 114.8, "CCSD(T)": 118.3}, "agreement": "The 5 values agree on its sign. They span 6 kJ/mol, or 5% of ωB97M-V's.", "its_parts_kJ_per_mol": {"ωB97M-V electronic energy": 121.5, "spin–orbit shift": 0.0, "PBE0-D3(BJ) zero-point energy": -5.2, "heating to 298 K": 0.0}, "PBE0-D3(BJ)_entropy_at_298_K_J_per_mol_K": 205, "ωB97M-V_Gibbs_energy_at_1_bar_kJ_per_mol": {"298 K": 55, "500 K": 13, "700 K": -28}, "D3(BJ)_dispersion's_part_of_PBE0's_value_kJ_per_mol": 17.9}, "ceilings_on_the_rate": {"method": "A rough ceiling, as no path was searched: the equilibrium constant, times the rate at which the two products would rejoin if every collision of hard spheres 5 Å across did so, and at most kT/h. A barrier to rejoining, a change of spin or the need to line up makes the real rate lower, perhaps by powers of ten. It's the forward rate alone, in the high-pressure limit, so a small molecule at a reactor's pressure can be far slower, and a surface far faster. The rates aren't checked against measurements, and an error of 10 kJ/mol changes one 8-fold at 300 °C. The methods share their entropies, whose error can be tenfold too, and isn't in the spread.", "200 °C": {"log10_of_the_rate_per_s": {"ωB97M-V": 7.3, "PBE0-D3(BJ)": 7.8, "r²SCAN-D4": 7.2, "ωB97M(2)": 7.5, "CCSD(T)": 7.1}, "spread_across_methods_in_powers_of_ten": 0.7, "in_ωB97M-V": {"set_by": "the products' parting", "ΔH_kJ_per_mol": 114, "log10_of_the_prefactor_of_exp(−ΔH/RT)_per_s": 19.8}}, "300 °C": {"log10_of_the_rate_per_s": {"ωB97M-V": 9.5, "PBE0-D3(BJ)": 9.9, "r²SCAN-D4": 9.4, "ωB97M(2)": 9.6, "CCSD(T)": 9.3}, "spread_across_methods_in_powers_of_ten": 0.6, "in_ωB97M-V": {"set_by": "the products' parting", "ΔH_kJ_per_mol": 112, "log10_of_the_prefactor_of_exp(−ΔH/RT)_per_s": 19.7}}, "400 °C": {"log10_of_the_rate_per_s": {"ωB97M-V": 11.0, "PBE0-D3(BJ)": 11.3, "r²SCAN-D4": 10.9, "ωB97M(2)": 11.1, "CCSD(T)": 10.9}, "spread_across_methods_in_powers_of_ten": 0.5, "in_ωB97M-V": {"set_by": "the products' parting", "ΔH_kJ_per_mol": 110, "log10_of_the_prefactor_of_exp(−ΔH/RT)_per_s": 19.6}}}, "species": [{"species": "[Ga(OtBu)]2", "name": "(tert-butoxo)gallium dimer", "formula": "C8H18Ga2O2", "spin": "singlet", "starts_relaxed": {"by the learned potential": 64, "by DFT, until clearly higher": 1}, "in_PBE0-D3(BJ)": {"bonds_to_the_centre": [{"ligand": "OtBu", "count": 2, "binds": "bridging", "distances_Å": {"Ga–O": [2.015, 2.035]}, "sum_of_those_bonds'_orders": 1.08, "ligand's_intrinsic_charge_e": -0.35}], "angles_degrees": {"O–Ga–O": [75]}, "distance_between_the_centres_Å": 3.21, "bond_order_between_the_centres": 0.11, "centre's_charge_e": {"intrinsic": 0.35, "Bader": 0.71}, "dipole_moment_D": 0.02, "highest_filled_level_eV": -5.53, "orbital_gap_eV": 4.83, "zero_point_energy_kJ_per_mol": 659.7, "entropy_at_298_K_J_per_mol_K": 545, "strongest_harmonic_infrared_bands_[cm⁻¹,km/mol]": [[581, 218], [958, 305], [1217, 303], [3123, 121], [3131, 193]], "atoms_Å": "Ga 0.000 0.000 0.000; C 3.693 0.315 1.849; C 2.349 -0.380 2.031; C 2.371 -1.736 1.341; C 2.041 -0.557 3.512; O 1.333 0.432 1.448; H 4.502 -0.281 2.276; H 3.897 0.469 0.788; H 3.692 1.289 2.344; H 3.148 -2.370 1.774; H 2.577 -1.627 0.274; H 1.413 -2.248 1.454; H 2.793 -1.183 3.997; H 2.025 0.410 4.020; H 1.064 -1.028 3.640; Ga 0.910 2.346 1.994; C -2.785 2.067 0.301; C -1.448 2.721 -0.025; C -1.393 4.117 0.579; C -1.254 2.805 -1.534; O -0.405 1.924 0.525; H -3.616 2.652 -0.098; H -2.909 1.982 1.382; H -2.837 1.065 -0.131; H -2.183 4.743 0.160; H -1.528 4.079 1.662; H -0.433 4.593 0.370; H -2.031 3.418 -1.995; H -1.296 1.810 -1.984; H -0.283 3.245 -1.766"}}, {"species": "Ga(OtBu)", "name": "(tert-butoxo)gallium", "formula": "C4H9GaO", "spin": "singlet", "spins_tried": ["singlet", "triplet"], "starts_relaxed": {"by the learned potential": 30, "by DFT, until clearly higher": 3}, "in_PBE0-D3(BJ)": {"bonds_to_the_centre": [{"ligand": "OtBu", "count": 1, "distances_Å": {"Ga–O": 1.788}, "bond_order": 1.02, "relaxed_force_constant_N_per_m": 273, "ligand's_intrinsic_charge_e": -0.41}], "centre's_charge_e": {"intrinsic": 0.41, "Bader": 0.68}, "dipole_moment_D": 0.65, "highest_filled_level_eV": -7.05, "orbital_gap_eV": 6.07, "zero_point_energy_kJ_per_mol": 327.2, "entropy_at_298_K_J_per_mol_K": 375, "strongest_harmonic_infrared_bands_[cm⁻¹,km/mol]": [[1042, 250], [1227, 216], [1384, 49], [3042, 49], [3131, 133]], "atoms_Å": "Ga 0.000 0.000 0.000; C -1.850 -2.650 -2.373; C -1.877 -1.135 -2.209; C -1.755 -0.456 -3.567; C -3.167 -0.704 -1.519; O -0.773 -0.757 -1.424; H -0.913 -2.957 -2.840; H -1.923 -3.135 -1.398; H -2.679 -2.994 -2.995; H -1.760 0.629 -3.447; H -2.580 -0.736 -4.225; H -0.817 -0.744 -4.045; H -3.246 -1.177 -0.538; H -3.179 0.380 -1.386; H -4.044 -0.986 -2.106"}}], "notes_on_the_results": {"remarks": ["The dimer is bridged by 2 OtBu."]}, "run_times": ["search over shapes, conformers and spins, with the learned potential OrbMol-v2, 2 runs (15 to 30 atoms): 36 to 215 s each on 4 vCPUs (AMD EPYC).", "PBE0-D3(BJ) relaxations and vibrations, in the DFT code (30 atoms): 260 s on 16 vCPUs (AMD EPYC).", "single points in four functionals, with PBE0's charges and bond orders, in the DFT code (30 atoms): 165 s on 16 vCPUs (AMD EPYC).", "PBE0-D3(BJ) relaxations and vibrations, in the DFT code (15 atoms): 212 s on 8 vCPUs (AMD EPYC).", "single points in four functionals, with PBE0's charges and bond orders, in the DFT code (15 atoms): 69 s on 8 vCPUs (AMD EPYC).", "CCSD(T) in a triple-zeta basis, and MP2 in a quadruple-zeta one, in the DFT code (30 atoms): 73 s on one H200.", "CCSD(T) in a triple-zeta basis, and MP2 in a quadruple-zeta one, in the DFT code (15 atoms): 95 s on 16 vCPUs (AMD EPYC)."]}